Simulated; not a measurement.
{"formula": "RbLi2PaBr8", "space_group": "C2/m", "property": "spin–orbit splittings at the band edges", "method": {"name": "r²SCAN with spin–orbit coupling", "program": "dft", "known_error": "In our tests on 11 semiconductors with no atom heavier than tellurium, r²SCAN's split-off energies were typically 5% under the measured ones (in Carrier and Wei, arXiv:cond-mat/0403409), while its gaps are usually too narrow, and its spin splittings have had only one test against measurement (Sakano et al., arXiv:1205.3005)."}, "notes": ["The bands, and so the gap, were made self-consistent with spin–orbit coupling, with no atom moved.", "The crystal has an inversion, which with time reversal keeps every level twofold, so no band's spins are split.", "Coordinates of k are in the reciprocal axes of the conventional cell.", "The remaining notes are on the crystal's structure and ground state.", "Few compounds of Pa have been made, so a missing competing phase is likelier than usual.", "Where empty 5f levels set the gap, that in r²SCAN+rVV10 can be far narrower than a hybrid functional's, and we haven't tested it against measurement.", "With spin–orbit coupling a gap in r²SCAN+rVV10 is usually too narrow, so it needn't be nearer the real one than the gap without."], "caution": "The crystal's structure or ground state is in some doubt; see the notes after the results.", "values": {"r²SCAN_gap_without_the_coupling_eV": 1.39, "r²SCAN_gap_with_the_coupling_eV": 1.22, "valence_top_at": "zone-boundary point k = (0, 0, 0.5)", "conduction_bottom_at": "zone-boundary point k = (1, 0, −0.5)", "valence_spin_splitting_meV": 0, "valence_spin_splitting_coefficient_α_eV_Å": 0, "conduction_spin_splitting_meV": 0, "conduction_spin_splitting_coefficient_α_eV_Å": 0}, "structure": {"cell": {"a": 11.222, "b": 9.959, "c": 9.387, "beta": 122.12}, "sites": [["Rb", "2a", 0, 0, 0], ["Li", "4i", 0.4073, 0, 0.5727], ["Pa", "2c", 0, 0, 0.5], ["Br", "4i", 0.2796, 0, 0.7484], ["Br", "4i", 0.3368, 0, 0.2775], ["Br", "8j", 0.0535, 0.1917, 0.3381]], "relaxed_in": "r²SCAN+rVV10", "starting_structure": "a calculated one from the Alexandria database"}, "ground_state": {"method": "r²SCAN+rVV10", "program": "dft", "energy_above_hull_meV_per_atom": 97, "magnetic_order": "none"}, "notes_on_the_results": {"notes": ["Without the coupling, neither edge is a threefold level that lies clear of the other bands, so no split-off energy is given.", "The remaining notes are on the crystal's structure and ground state.", "The crystal's relaxation moved far from the starting structure."]}, "run_times": {"this_property": ["r²SCAN single point, 2 runs (12 atoms): 13 s (24 k-points) and 19 s (100 k-points) on 4 vCPUs (Intel Xeon).", "r²SCAN single point with band energies (12 atoms, 24 k-points, bands at 80 k-points): 11 s on 16 vCPUs (Intel Xeon).", "r²SCAN single point with band energies (12 atoms, 24 k-points, bands at 23 k-points): 19 s on 4 vCPUs (Intel Xeon).", "r²SCAN+SOC single point with band energies (12 atoms, 24 k-points, with a search for the band edges over many further k-points): 18 s on 16 vCPUs (Intel Xeon).", "Together these used 11 vCPU-minutes."]}}